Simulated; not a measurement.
{"kind": "the pinning of a ferroelectric domain wall by a point defect", "material": "ZrO₂", "phase": "the polar orthorhombic phase (Pca2₁), with its long axis a, its polar and spacer layers of oxygen stacked along b, and its polar axis c. Its non-polar parent is taken as the cubic fluorite", "condition": "on its own relaxed lattice", "wall": "180° wall on (010), with the tetragonal pattern reversed and the polar layers in register, which is locally Pbca", "domains": "B is A under the operation (a,b,−c) about a cation's site of the cubic fluorite. The tetragonal pattern is the oxygen columns' alternating shift along a.", "route": "As the wall moves, the threefold oxygens pass through the cations' plane, into the next tetrahedron along c. A layer that is half switched shears towards the monoclinic phase, and isn't counted as a form of this wall.", "defect": "a proton bound to O, with a charge of +1", "site": "at (0.25, 0.75, 0.25) of the non-polar parent's cell. The oxygen's site has 3 cation neighbours in A and 3 in B", "method": "Plane-wave PAW DFT at 0 K, with no applied field and no zero-point energy, in our DFT code, whose builds are named with the runs below. The main method is r²SCAN+rVV10, on whose forces the structures were relaxed. The periodic cell has 168 sites and two walls, and is 35 Å long. Its vectors are held at the clean cell's, midway through a step. The defect repeats every 7.3 Å along the wall, one to 54 Å², and every energy is for that area. A uniform background balances its charge, with no correction. Its images make a charged sheet, whose field can attract a wall that is more polarisable than a domain. One wall was put at 4 places, 5.1 Å apart. At each, the defect began on its own site, wherever the switching had carried that, and its diffusion wasn't searched. Deep in a domain the defect lies 12.6 Å or more from either wall. Each time DFT relaxed it, the learned potential PET-MAD then relaxed 11 shaken copies, and DFT tried the lowest other forms that it found, and those from the wall's other places, if any. PET-MAD also relaxed up to 12 starts each time with one nearby oxygen moved by about 1 Å. DFT tried up to three low forms from those, and any like forms from the other places, short of a hop, which lowered none of the structures. Switching carries the defect along, and a wall that leaves it behind wasn't calculated. A wall's stated distance leaves out any slide or lean of under a fifth of a step. At its lowest place, the host's moves and any empty site count from a clean cell whose wall lies only about there, which can shift them by 0.1 Å or more. A climbing elastic band joins each place to the next. It began on the clean wall's path, and on another too where PET-MAD found a lower one from other orders of the moving rows. The values in r²SCAN, PBEsol, LDA and HSE06 are single points on the main method's structures, stretched to each one's own lattice, which tend to agree better than separate relaxations would. Our DFT code's energies are on a shifted 2×2×1 k-mesh, at a cutoff of 540 eV (510 in HSE06). Its search for lower electronic states was on for each of those points, which were closed shells, without spin.", "numerical_checks": "For 55 cases in AlN, GaN and ZnO, a cell of 1.5 or 2 times the area, with longer columns, changed 54 bindings by 0.012 eV on average (7% of their mean size, and 0.15 eV at most, though some under 0.04 eV rose by half or more), and one by 0.22 eV, or 46% (GaN's N vacancy with a charge of +3, which took another form in the wider cell). But the barrier through the defect, less the clean wall's, fell in 46 of the 47 that have one, on average by about 100% of its mean size, and in nine enough to change its sign. For three defects in PbTiO₃, at 2.25 times the area, those two changes were 27% and 87%. For six at HfO₂'s Pbca wall, at twice the area, they were 7% and 104%, and for a charged vacancy the second changed sign. At another of HfO₂'s (010) walls three bindings fell by 8 to 38%, most for a charged vacancy that had held the wall partway through a step. So barriers, and such bindings, hold only for the cell that is named. Other walls of fluorites, and the niobates, hadn't been compared so. In 16 cases VASP's bindings on the same structures differed by 4% on average. Three times as many shaken copies changed none of 15 defects in AlN, HfO₂ and PbTiO₃ by over 1 meV, but shakes can miss a lower form altogether. Only fluorites can have had such starts, and the method says if they did. ", "series": ["The 180° wall on (010), with the tetragonal pattern reversed and the polar layers in register, which is locally Pbca, moving so that the threefold oxygens pass through the cations' plane, into the next tetrahedron along c, in ZrO₂, on its own relaxed lattice, with a defect at (0.25, 0.75, 0.25) of the non-polar parent's cell, in a supercell of 168 sites, changing the defect", "The 180° wall on (010), with the tetragonal pattern reversed and the polar layers in register, which is locally Pbca, moving so that the threefold oxygens pass through the cations' plane, into the next tetrahedron along c, with a proton bound to O, with a charge of +1, at (0.25, 0.75, 0.25) of the non-polar parent's cell, in a supercell of 168 sites, changing the crystal"], "lab_check": "No measured wall energy, barrier or binding energy was found for HfO₂ or ZrO₂, so these values are unchecked. Of the first twelve 180° walls calculated in Hf₀.₅Zr₀.₅O₂, the main method's lowest is the one that is locally Pbca, which is the one that has been imaged (PMC8814215). That is a weak test, since earlier calculations agree. A preprint's line scans find more La at two of HfO₂'s walls than in the domains (arXiv:2603.15041), and our mark, set beforehand, was that La paired with a vacancy binds by over 0.05 eV at more than half of the walls. It does so at four of the six that were calculated, one of them by only 0.07 eV, and the other two give no binding, since the vacancy hops. That too is weak, as it tests only a sign, and our rule for telling a hop was settled after those runs.", "frame": "The wall lies in the xy plane, with the domain A above it and B below, and a step moves it upwards, so that B grows. From the non-polar parent, A's cations are shifted against its anions towards +x, and B's towards −x, and at a 90° wall both towards +z as well. A row is a line of atoms along x.", "meanings": "The binding energy is how far the lowest of the wall's places lies below the defect deep in the domain that it prefers. It's about zero or negative for a defect that repels the wall. It's counted from the named site, and another may be far lower even in a domain. The highest climb is the largest rise from any place to a later one as the wall passes, where steps beyond those calculated are taken to have the clean barrier.", "binding_energy_eV": {"r²SCAN+rVV10": 0.017, "r²SCAN": 0.02, "PBEsol": 0.018, "LDA": 0.015, "HSE06": 0.021}, "energy_deep_in_B_less_that_deep_in_A_eV": {"r²SCAN+rVV10": 0.001, "r²SCAN": 0.001, "PBEsol": 0.001, "LDA": 0.001, "HSE06": 0.001}, "clean_wall's_barrier_eV": {"r²SCAN+rVV10": 0.656, "r²SCAN": 0.688, "PBEsol": 0.65, "LDA": 0.69, "HSE06": 0.768}, "barrier_of_the_step_through_the_defect_upwards_and_downwards_eV": {"r²SCAN+rVV10": [0.697, 0.655], "r²SCAN": [0.732, 0.681], "PBEsol": [0.69, 0.645], "LDA": [0.724, 0.686], "HSE06": [0.808, 0.753]}, "highest_climb_to_pass_the_defect_upwards_and_downwards_eV": {"r²SCAN+rVV10": [0.744, 0.727], "r²SCAN": [0.785, 0.764], "PBEsol": [0.739, 0.721], "LDA": [0.77, 0.755], "HSE06": [0.87, 0.848]}, "agreement": "The methods agree on the sign of the defect's binding energy to the wall, and span 29% of the largest value. Every method puts the barrier of the step through the defect, as the mean of its two directions, less the clean wall's within 0.02 of zero. The methods agree on the sign of the highest climb to pass the defect, in the harder direction, less the clean wall's barrier, and span 21% of the largest value.", "as_the_wall_passes": {"states": ["defect deep in A", "wall 7.6 Å below the proton's anion", "top of band 1", "wall 2.5 Å below the proton's anion", "top of band 2", "wall 2.5 Å above the proton's anion", "top of band 3", "wall 7.6 Å above the proton's anion", "defect deep in B"], "energies_eV": {"r²SCAN+rVV10": [0.0, -0.003, 0.697, -0.017, 0.681, 0.026, 0.728, 0.007, 0.001], "r²SCAN": [0.0, -0.003, 0.73, -0.02, 0.712, 0.031, 0.765, 0.007, 0.001], "PBEsol": [0.0, -0.003, 0.692, -0.018, 0.672, 0.027, 0.722, 0.007, 0.001], "LDA": [0.0, -0.002, 0.732, -0.015, 0.709, 0.023, 0.755, 0.007, 0.001], "HSE06": [0.0, -0.004, 0.812, -0.021, 0.787, 0.034, 0.849, 0.007, 0.001]}}, "in_r²SCAN+rVV10": {"clean_wall_energy_mJ_per_m2": -23, "single_domain": {"lattice_Å": {"a": 5.271, "b": 5.06, "c": 5.083}, "change_of_polarisation_as_the_wall_passes_by_Berry_phases_µC_per_cm2": 132.8}, "deep_in_A": {"a proton bound to O": {"distances_to_the_nearest_counter_ions_Å": [0.97, 1.95], "Bader_charge": 0.57}, "furthest_move_of_a_host_atom": "Zr, by 0.19 Å"}, "deep_in_B": {"a proton bound to O": {"distances_to_the_nearest_counter_ions_Å": [0.97, 1.95], "Bader_charge": 0.57}, "furthest_move_of_a_host_atom": "Zr, by 0.18 Å"}, "at_the_lowest_of_the_wall's_places": {"a proton bound to O": {"distances_to_the_nearest_counter_ions_Å": [0.97, 1.95], "Bader_charge": 0.57}, "furthest_move_of_a_host_atom": "Zr, by 0.18 Å"}}, "from_the_last_filled_level_to_the_first_empty_one_on_the_k-mesh_deep_in_A_deep_in_B_and_at_the_lowest_place_eV": {"about": "The charged sheet bends the bands across this cell, which can narrow these by 1 eV or more, and in a squat cell its images can widen them. So they're neither the crystal's gap nor a lone defect's level.", "r²SCAN+rVV10": [4.38, 4.38, 4.3], "HSE06": [5.48, 5.48, 5.39], "with_the_walls_and_no_defect": {"r²SCAN+rVV10": 4.53, "HSE06": 5.66}}, "structure_in_r²SCAN+rVV10": {"about": "The atoms within 3.9 Å of the defect at the lowest of the wall's places, in Å from it.", "atoms": ["H 0.000 0.000 0.000", "O 0.307 -0.726 -0.571", "O 0.978 1.056 1.316", "O 0.367 1.816 -1.360", "O -1.546 1.268 1.333", "Zr 2.374 -0.295 0.434", "Zr -0.304 0.110 -2.485", "O 1.015 -1.555 1.709", "O -2.144 0.563 -1.359", "O -1.528 -1.359 1.742", "Zr -0.300 -2.669 0.432", "Zr -0.269 2.692 0.384", "Zr -0.271 0.016 2.778", "Zr -2.832 -0.299 0.378", "O -2.172 -2.092 -0.576", "O 2.947 0.573 -1.319", "O 2.908 -2.058 -0.579", "O 0.399 -3.375 -1.330", "O 1.038 -1.339 -3.237"]}, "run_times": ["r²SCAN+rVV10 relaxation of the unit cell in our DFT code, with starts or steps proposed by the learned potential PET-MAD, and its Berry phases (12 atoms): 42 s on 8 vCPUs (AMD EPYC).", "r²SCAN+rVV10 relaxations and elastic bands of a clean wall in our DFT code, with starts or steps proposed by the learned potential PET-MAD and a rough term for long-range fields (84 atoms): 971 s on 16 vCPUs (AMD EPYC).", "r²SCAN+rVV10 single points in our DFT code, with a search for lower electronic states, 3 runs (84 to 169 atoms): 196 to 915 s each on 16 vCPUs (AMD EPYC).", "r²SCAN+rVV10 relaxations and elastic bands of the clean wall in the defect's cell, in our DFT code, with starts or steps proposed by the learned potential PET-MAD (168 atoms): 1,750 s on 16 vCPUs (AMD EPYC).", "r²SCAN+rVV10 relaxations of the defect with the wall at one place, in our DFT code, with starts or steps proposed by the learned potential PET-MAD, 6 runs (169 atoms): 316 to 1,338 s each on 16 vCPUs (AMD EPYC, Intel Xeon).", "r²SCAN+rVV10 relaxations in our DFT code, where the defect's forms at the wall's places differed, from each other's: 31 s on 16 vCPUs (Intel Xeon).", "a search by the learned potential PET-MAD for forms of the defect with one anion moved far, and r²SCAN+rVV10 relaxations in our DFT code of any low ones, 6 runs: 124 to 299 s each on 16 vCPUs (AMD EPYC, Intel Xeon).", "r²SCAN+rVV10 elastic bands of one step of the wall, in our DFT code, with starts or steps proposed by the learned potential PET-MAD, 3 runs (169 atoms): 1,271 to 2,781 s each on 16 vCPUs (Intel Xeon).", "r²SCAN relaxation of the unit cell in our DFT code, with starts or steps proposed by the learned potential PET-MAD, and its Berry phases (12 atoms): 49 s on 8 vCPUs (AMD EPYC).", "r²SCAN single points in our DFT code, with a search for lower electronic states, 2 runs (168 to 169 atoms): 416 to 985 s each on 16 vCPUs (AMD EPYC).", "PBEsol relaxation of the unit cell in our DFT code, with starts or steps proposed by the learned potential PET-MAD, and its Berry phases (12 atoms): 51 s on 8 vCPUs (AMD EPYC).", "PBEsol single points in our DFT code, with a search for lower electronic states, 2 runs (168 to 169 atoms): 192 to 216 s each on 16 vCPUs (AMD EPYC, Intel Xeon).", "LDA relaxation of the unit cell in our DFT code, with starts or steps proposed by the learned potential PET-MAD, and its Berry phases (12 atoms): 42 s on 8 vCPUs (AMD EPYC).", "LDA single points in our DFT code, with a search for lower electronic states, 2 runs (168 to 169 atoms): 222 to 372 s each on 16 vCPUs (AMD EPYC, Intel Xeon).", "HSE06 relaxation of the unit cell in our DFT code, with starts or steps proposed by the learned potential PET-MAD (12 atoms): 51 s on 8 vCPUs (AMD EPYC).", "HSE06 single points in our DFT code, with a search for lower electronic states, 2 runs (168 to 169 atoms): 2,705 to 5,797 s each on 16 vCPUs (AMD EPYC)."]}